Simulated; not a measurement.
{"formula": "KSbO2", "space_group": "C2/c", "property": "electronic permittivity and Born charges", "method": {"name": "HSE06 perturbation theory, with the ions held, on the structure from r²SCAN", "program": "dft", "known_error": "In our tests of HSE06 on 19 crystals without moments, the electronic permittivity was typically 2% from the measured one, and at worst 35% too low."}, "notes": ["The indices and the reflectance, at normal incidence, hold well below the gap and above the vibrations, and the polarisability is by Clausius and Mossotti's relation. A single permittivity is a mean over directions, and the single index and the reflectance follow from the mean electronic permittivity. The principal indices are listed lowest first, and the birefringence is their spread.", "Tensors have x along a and y in the plane of a and b, and a Born tensor is that of the atom at its site's listed position, with a row for each direction of the field.", "The structure's stability wasn't tested in HSE06.", "The values leave out spin–orbit coupling.", "The remaining notes are on the crystal's structure and ground state.", "The gap in r²SCAN is typically 20 to 30% too narrow, by our tests."], "caution": "The crystal's structure or ground state is in some doubt; see the notes after the results.", "values": {"electronic_permittivity": 3.41, "refractive_index": 1.85, "principal_refractive_indices": [1.761, 1.764, 2.008], "birefringence": 0.247, "reflectance_below_the_gap": 0.089, "electronic_polarisability_Å3_per_formula_unit": 8.02, "electronic_permittivity_tensor": [[3.36, 0, -0.41], [0, 3.11, 0], [-0.41, 0, 3.78]], "born_charges_e": [{"site": "K", "mean": 1.26, "tensor": [[1.27, 0, 0.12], [0, 1.22, 0], [0.14, 0, 1.28]]}, {"site": "Sb", "mean": 2.77, "tensor": [[2.41, 0, -1.2], [0, 1.92, 0], [-1.21, 0, 3.97]]}, {"site": "O", "mean": -2.01, "tensor": [[-1.84, 1.01, 0.54], [0.43, -1.57, -0.23], [0.54, -0.8, -2.63]]}]}, "structure": {"cell": {"a": 7.879, "b": 8.325, "c": 5.598, "beta": 124.81}, "sites": [["K", "4e", 0, 0.1345, 0.25], ["Sb", "4e", 0, 0.5978, 0.25], ["O", "8f", 0.1811, 0.4488, 0.219]], "relaxed_in": "r²SCAN", "starting_structure": "a calculated one from the Materials Project"}, "ground_state": {"method": "r²SCAN", "program": "dft", "energy_above_hull_meV_per_atom": 0, "magnetic_order": "none"}, "notes_on_the_results": {"notes": ["The remaining notes are on the crystal's structure and ground state.", "Learned potentials relaxed some other structures of this formula and put them higher, and DFT didn't calculate them, so one may still be lower."]}, "run_times": {"this_property": ["HSE06 single point (8 atoms, 36 k-points): 12 s on 16 vCPUs (AMD EPYC).", "HSE06 DFPT permittivity and Born charges with their ground state (8 atoms, 36 k-points, further k-points of its own for the field's response): 54 s on 16 vCPUs (AMD EPYC).", "Together these used 18 vCPU-minutes."]}}